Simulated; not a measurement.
{"title": "Diffusion of Mo through Ni₂Al₃, by Ni vacancies", "series": ["Guests in Ni₂Al₃, on the Ni site", "Mo in intermetallic compounds, on a host atom's site"], "method": "Plane-wave PAW DFT in our DFT code, in a neutral periodic cell of the ideal crystal, of fixed size, at 0 K, with no zero-point energy or spin–orbit coupling. The learned potential PET-MAD-S 1.6 proposed starting structures, and gives none of the values. r²SCAN relaxed them with quicker settings: a 2×2×2 k-mesh, a smearing of 0.2 eV, coarser grids, larger cores for a host's late metals, and plane waves that fade out around 390 eV. r²SCAN's energies are single points at those structures, on a 6×6×6 mesh (interpolated from a coarser one) with that cutoff at 510 eV and a search for lower electronic and magnetic states, and are extrapolated from a smearing of 0.1 eV to none. PBEsol, RPBE and optB86b-vdW gave single points on the coarse mesh, with spin only where r²SCAN has moments and with those structures stretched to each one's own lattice, and take r²SCAN's correction for the mesh.", "search": "The potential found 36 forms and tried 110 paths between them. r²SCAN then made 16 relaxations, screened the saddles that could matter by single points, and made 3 climbing-image elastic bands, from bent starts. No saddle's vibrations were calculated. The search allows one vacancy, within 5.8 Å of the guest, and at most one host atom on a wrong site, so it leaves out clusters of vacancies. This is diffusion through the perfect lattice, while in a real film grain boundaries are often much faster.", "definitions": "The migration barrier is the highest saddle of the lowest path found on which the guest can travel without end, over the defect's lowest form. The pair has to travel as a whole, so the vacancy must also get round the guest, or leave it and come back. A binding energy is positive where the two attract. The activation energies are the highest saddle over the lone guest on its site, with and without the cost of making the vacancy, and hold at low temperature while few guests are paired. But where a vacancy costs less than the binding energy, most guests on these sites are paired in equilibrium, so the one with equilibrium vacancies counts from the pair, and equals the migration barrier. Clusters aren't allowed for. A guest that prefers another sort of site has to pay that difference too. A removed host atom goes to a reservoir at either of two limits. Each is where the host meets that pure element (face-centred cubic Ni; face-centred cubic Al) or, if that comes first, where the other element's vacancies cost nothing. Each method has its own limits, which are named as in r²SCAN. These are outer bounds, which ignore antisites, the host's other compounds and any that the guest would form. A relaxation volume is by how much the defect would swell the crystal at a fixed shape (which the bulk modulus also assumes), and directions are on the conventional cell's three axes.", "known_errors": "Against measurements, the main method's activation energies with equilibrium vacancies, taken at a pure element's chemical potential or midway between the two and not at these records' narrower limits, were 51% off on average (2.25 eV, and at worst 101% too high, for Mo in MoSi₂) for 10 cases in TiC, ZrC, NbC, NiAl, MoSi₂, TiSi₂, CoSi₂ and TiN, and 9 were too high. That misses our mark for the values. The other functionals erred alike. The cell's size and the search's limits explain a part. The rest, which wasn't tested, is probably that real samples are off stoichiometry, and diffuse by clusters of defects or along boundaries. So diffusion in a real film may be many decades faster. The barrier wasn't checked apart from the other terms. In tests, a final mesh 1.6 times as dense moved 9 barriers by 0.01 eV on average (0.4% of their size, and 0.03 eV at most), and 21 vacancies' formation energies by 0.03 eV on average (1.4% of their size, and 0.13 eV at most). Cells of twice the size moved 14 barriers by 0.09 eV on average (3.0% of their size, and 0.39 eV at most), and 12 vacancies' formation energies by 0.07 eV on average (2.3% of their size, and 0.29 eV at most). VASP in our DFT code's place moved 7 barriers by 0.01 eV on average (0.3% of their size, and 0.02 eV at most), and 4 vacancies' formation energies by 0.01 eV on average (0.3% of their size, and 0.02 eV at most). The search can miss a lower path or form. Of 53 routes that a test searched again, twice as hard and with other potentials, 4 ended with a saddle or a resting form over 0.1 eV lower, and 2 with one that much higher, by up to 23% of the barrier. Binding energies are less sure in proportion. The denser mesh moved 7 of them by 0.03 eV on average (9% of their size, and 0.06 eV at most), and the larger cells moved 10 by 0.04 eV (10%, and 0.14 eV at most).", "doubts": ["Some of these results are doubtful; see the notes after them."], "host": {"name": "Ni₂Al₃", "structure": "Ni₂Al₃ type", "space_group": "P-3m1 (164)", "r²SCAN lattice constants, Å": [4.005, 4.005, 4.869], "r²SCAN bulk modulus, GPa": 145, "supercell": "90 sites, at least 11.96 Å from their images", "formation energy, eV per atom": {"r²SCAN": -0.64, "PBEsol": -0.62, "RPBE": -0.6, "optB86b-vdW": -0.62}, "r²SCAN mean Bader charges, e": {"Ni": -2.75, "Al": 1.83}, "r²SCAN chemical potentials, in eV from the pure elements'": {"Ni-rich": {"Ni": 0.0, "Al": -1.06}, "Al-rich": {"Al": 0.0}}}, "values": {"migration barrier, eV": {"r²SCAN": 2.6, "PBEsol": 2.47, "RPBE": 2.25, "optB86b-vdW": 2.33}, "vacancy's formation energy, eV": {"against pure Ni": {"r²SCAN": 2.1, "PBEsol": 2.05, "RPBE": 1.93, "optB86b-vdW": 1.96}, "Ni-rich": {"r²SCAN": 2.1, "PBEsol": 2.05, "RPBE": 1.93, "optB86b-vdW": 1.96}, "Al-rich": {"r²SCAN": 0.5, "PBEsol": 0.5, "RPBE": 0.44, "optB86b-vdW": 0.42}}, "activation energy with equilibrium vacancies, eV": {"Ni-rich": {"PBEsol": 3.61, "RPBE": 3.38, "optB86b-vdW": 3.48}, "Al-rich": {"r²SCAN": 2.6, "PBEsol": 2.47, "RPBE": 2.25, "optB86b-vdW": 2.33}}, "binding energy of the lowest pair, eV": {"r²SCAN": 1.0, "PBEsol": 0.91, "RPBE": 0.8, "optB86b-vdW": 0.82}, "activation energy at a fixed concentration of vacancies, eV": {"PBEsol": 1.56, "RPBE": 1.45, "optB86b-vdW": 1.51}, "r²SCAN binding energy of a pair 5.77 Å apart, partly with the quicker settings, eV": 0.0, "the path's highest hop that moves the guest": {"in which": "the guest moves 2.9 Å", "its top over the lowest pair, eV": {"r²SCAN": 2.04, "PBEsol": 2.02, "RPBE": 1.94, "optB86b-vdW": 1.96}}, "directions": "That barrier is for travel within the (0 0 1) plane or any equivalent. A vacancy that goes further than 5.8 Å from the guest wasn't tried, and might open more directions at that barrier.", "migration barrier in all three dimensions (an upper bound), eV": {"r²SCAN": 3.31, "PBEsol": 3.21, "RPBE": 2.9, "optB86b-vdW": 3.02}}, "rates": {"about": "Each is log₁₀ of a rate in s⁻¹, as ν exp(−E/kT) with that functional's energy. ν is 5.2 THz, the frequency in a sine-shaped well of the limiting hop's r²SCAN height, length and mass. That leaves out the entropy and the number of equivalent hops, which can add two or more decades, and an error of 0.1 eV is 0.75 decades at 400 °C.", "one pair's passages over the highest saddle": {"100 °C": {"r²SCAN": -22.5, "PBEsol": -20.6, "RPBE": -17.7, "optB86b-vdW": -18.8}, "400 °C": {"r²SCAN": -6.8, "PBEsol": -5.7, "RPBE": -4.1, "optB86b-vdW": -4.8}, "800 °C": {"r²SCAN": 0.5, "PBEsol": 1.1, "RPBE": 2.1, "optB86b-vdW": 1.8}}}, "the lowest form, in r²SCAN": {"form": "The guest lies off the sites, 2.39 Å from the nearest. Empty sites: Ni (2.9 Å from the guest), Ni (3.9 Å from the guest).", "guest's nearest atoms' distances, Å": {"Al": [2.53, 2.54, 2.54, 2.56, 2.56, 2.57, 2.6, 2.62], "Ni": [2.85, 2.87, 2.87, 2.9, 2.9]}, "guest's Bader charge, e": -2.61, "guest's Bader volume, Å³": 26.9, "guest's moment, μB": 0.0, "relaxation volume, Å³": 6.9, "atoms around the guest (x y z from it, Å)": "Al 0.00 -2.37 -0.89; Al -2.11 -1.17 0.78; Al 2.11 -1.17 0.78; Al -2.11 1.26 -0.70; Al 2.11 1.26 -0.70; Al 0.00 2.45 0.80; Al 0.00 -0.07 -2.60; Al 0.00 -0.02 2.62; Ni 0.00 2.29 -1.69; Ni -2.03 -1.12 -1.69; Ni 2.03 -1.12 -1.69; Ni -1.98 1.17 1.77; Ni 1.98 1.17 1.77"}, "the highest saddle, in r²SCAN": {"on a hop in which": "an atom of Ni moves 2.8 Å", "that atom's nearest atoms' distances, Å": {"Al": [2.21, 2.23, 2.3, 2.35]}, "guest's nearest atoms' distances, Å": {"Al": [2.5, 2.54, 2.56, 2.56, 2.57, 2.6, 2.64, 2.65], "Ni": [2.8, 2.9, 2.9, 2.91, 2.92]}, "guest's Bader charge, e": -2.63, "guest's Bader volume, Å³": 27.5, "guest's moment, μB": 0.0, "relaxation volume, Å³": 11.7, "atoms around the guest (x y z from it, Å)": "Al -2.05 -1.19 0.79; Al -2.07 1.33 -0.65; Al 2.10 1.30 -0.68; Al 0.24 -2.52 -0.37; Al 2.17 -1.08 0.84; Al 0.01 2.46 0.84; Al 0.01 -0.02 2.64; Al 0.11 0.21 -2.64; Ni 1.96 -1.11 -1.66; Ni 0.00 2.38 -1.65; Ni -0.93 -1.68 -2.17; Ni -1.97 1.17 1.80; Ni 1.97 1.19 1.80"}, "path": {"about": "Energies here are r²SCAN's with the quicker settings, over form A, which is the lowest with the final ones. These hops can be repeated without end, and each round advances the guest by 2.0 Å along [1 0 0] on average.", "forms": {"A": {"energy, eV": 0.0, "form": "The guest lies off the sites, 2.39 Å from the nearest. Empty sites: Ni (2.9 Å from the guest), Ni (3.9 Å from the guest)."}, "B": {"energy, eV": 0.14, "form": "The guest lies off the sites, 2.42 Å from the nearest. Empty sites: Ni (2.9 Å from the guest), Ni (2.9 Å from the guest)."}, "C": {"energy, eV": 1.07, "form": "The guest is on a site of Ni, 0.03 Å from its centre. Empty site: Ni (4.9 Å from the guest)."}}, "hops": [{"from": "A", "to": "B", "in which": "an atom of Ni moves 2.8 Å", "top, eV": 2.57}, {"from": "B", "to": "A", "in which": "an atom of Ni moves 2.8 Å", "top, eV": 2.57}, {"from": "A", "to": "C", "in which": "the guest moves 2.9 Å", "top, eV": 2.09}, {"from": "C", "to": "A", "in which": "the guest moves 2.9 Å", "top, eV": 2.09}]}, "notes_on_the_results": {"doubts": ["A host atom's hop limits the path, and atoms can take wrong sites well under its top. Cycles with two host atoms on wrong sites weren't tried, so the barrier is an upper bound."]}, "run_times": ["r²SCAN relaxation of the perfect supercell, in our DFT code (90 atoms): 26 s on 16 vCPUs (AMD EPYC).", "r²SCAN single points at the full cutoff, on the fine mesh with a search for lower electronic states, and on the coarse mesh, in our DFT code, 7 runs (89 to 90 atoms): 24 to 40 s each on one H100.", "single points in PBEsol, RPBE, optB86b-vdW, in our DFT code, 4 runs (89 to 90 atoms): 9 to 37 s each on one H100.", "relaxations of a reference crystal or molecule in each functional, in our DFT code, 8 runs (1 to 5 atoms): 6 to 34 s each on 8 vCPUs (AMD EPYC, Intel Xeon).", "a search for forms and paths with the learned potential PET-MAD-S 1.6, which only proposes structures (89 atoms): 1,195 s on 8 vCPUs (AMD EPYC).", "a stretch of the search for the lowest path, which is many r²SCAN relaxations and elastic bands, in our DFT code (89 atoms): 128 s on one H100.", "a search for single sites' forms with the learned potential PET-MAD-S 1.6, which only proposes structures, 2 runs (89 to 90 atoms): 86 to 301 s each on 4 vCPUs (AMD EPYC).", "r²SCAN relaxations of one site, in our DFT code, 2 runs (89 to 90 atoms): 50 to 98 s each on 8 vCPUs (AMD EPYC, AMD EPYC 9755)."]}